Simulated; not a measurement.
{"formula": "BaNi", "space_group": "Cmcm", "property": "Bader charges", "method": {"name": "r²SCAN, with Bader's analysis of the density", "program": "our DFT code", "known_error": "In our tests on over 100 crystals, our DFT code's and VASP's mean charges of an element differed by 0.01 e in the median, and by about 0.3 e at most, in perchlorates, where our DFT code's match a calculation with all the electrons."}, "notes": ["A Bader charge is not an oxidation state: in a salt it's usually smaller, and in an alloy it also counts how the atoms share the space.", "Our own script averages the atoms' charges, and gives any maximum of the density on a bond between two like atoms of a non-metal or metalloid to those atoms.", "Electrons between the atoms, as in an electride, count as an atom's unless the density has a maximum there."], "caution": "The crystal's structure or ground state is in some doubt; see the notes after the results.", "values": {"mean_charges_e": {"Ba": 0.97, "Ni": -0.97}, "mean_basin_volumes_Å3": {"Ba": 38.4, "Ni": 28.5}}, "structure": {"cell": {"a": 4.357, "b": 14.395, "c": 4.27}, "sites": [["Ba", "4c", 0, 0.1215, 0.25], ["Ni", "4c", 0, 0.4744, 0.25]], "relaxed_in": "r²SCAN", "starting_structure": "a calculated one, made by putting other elements into a structure from the Materials Project or the Crystallography Open Database and relaxing it with the learned potential PET-OMat"}, "ground_state": {"method": "r²SCAN", "program": "our DFT code", "energy_above_hull_meV_per_atom": 94, "magnetic_order": "antiferromagnetic", "kind_of_order_is_decided_in_this_method": false}, "notes_on_the_results": {"notes": ["The remaining notes are on the crystal's structure and ground state.", "The crystal's relaxation moved far from the starting structure.", "Another structure of this formula, one from OQMD in space group P6_3/mmc, lies 60 meV per atom below the crystal.", "The magnetic order is undecided, since the lowest states are too close to rank with confidence. DFT often gives a metal weak moments that the real one lacks, so this one's may not be real."]}, "run_times": {"this_property": ["Our DFT code, r²SCAN single point with Bader charges (8 atoms, 832 k-points, spin-polarised): 33 s on 16 vCPUs (AMD EPYC)."]}}